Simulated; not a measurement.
{"formula": "FeAuO4", "space_group": "I4_1md", "property": "relaxed structure and formation energy", "method": {"name": "r²SCAN+U (U = 2.5 eV on Fe)", "program": "our DFT code", "known_error": "On oxides and halides with a U in our tests, it missed measured formation enthalpies by 0.03 eV per atom and volumes by 1% on average. Its competing phases and elements may have used any of our builds. Put on one zero, their energies agreed within 0.13 meV per atom in nine of ten, but about one magnetic run in fifty ended in another state."}, "notes": ["The values with spin–orbit coupling rest on a further run, with no atom moved and the spins started along c. All the others leave it out. In our tests on six compounds, our DFT code and VASP differed by 0.01 eV per atom on average in the coupling's effect on the formation energy.", "The hull is built from a list of measured and predicted phases of these elements, in the same method. Most of those were relaxed by a learned potential and then loosely by DFT, which in a few left the potential's cell as it was.", "The energies of the metals with a U, and of O₂, F₂ and Cl₂, each have a shift that is fitted to measured formation enthalpies.", "A label such as O1 counts that element's sites, in the structure's order.", "The formation energy is relative to Fe's fitted energy, fcc Au and O₂'s fitted energy.", "In our tests on oxides, the gap in r²SCAN with a U missed measured ones by 0.5 eV on average, and was about as often too wide as too narrow.", "r²SCAN+U can choose the wrong magnetic order, or give one to a crystal that really has none."], "structure": {"cell": {"a": 6.439, "c": 6.305}, "sites": [["Fe", "4a", 0, 0, 0], ["Au", "4a", 0, 0, 0.4829], ["O", "8b", 0, 0.1903, 0.7416], ["O", "8b", 0, 0.1949, 0.2386]], "relaxed_in": "r²SCAN+U (U = 2.5 eV on Fe)", "before_relaxation": {"source": "a calculated one from the Alexandria database", "space_group": "Fdd2", "cell": {"a": 9.165, "b": 9.372, "c": 6.363}, "sites": [["Fe", "8a", 0, 0, 0], ["Au", "8a", 0, 0, 0.4828], ["O", "16b", 0.1057, 0.0838, 0.7429], ["O", "16b", 0.1086, 0.0871, 0.2373]]}}, "values": {"formation_energy_eV_per_atom": -0.678, "energy_above_hull_meV_per_atom": 135, "band_gap_eV": 0.67, "gap_is_direct": false, "least_direct_gap_eV": 0.76, "density_g_per_cm3": 8.05, "volume_Å3_per_atom": 10.89, "magnetic_order": "antiferromagnetic", "kind_of_order_is_decided_in_this_method": true, "net_moment_μB_per_formula_unit": 0.0, "formation_energy_with_spin_orbit_eV_per_atom": -0.712, "band_gap_with_spin_orbit_eV": 0.74, "dimensions_of_bonding": 3, "is_polar": true, "nearest_neighbours_Å": {"Fe–O": 1.96, "Au–O": 1.99}, "neighbours": {"Fe": "6 O (2 at 1.96, 2 at 1.97 and 2 at 2.04 Å) [FeO₆ octahedron, angles 74 to 103°]", "Au": "6 O (2 at 1.99, 2 at 2.00 and 2 at 2.04 Å) [AuO₆ octahedron, angles 74 to 104°]", "O1": "2 Au at 2.00 and 2.04 Å and 1 Fe at 2.04 Å", "O2": "2 Fe at 1.96 and 1.97 Å and 1 Au at 1.99 Å"}, "shortest_distances_of_other_pairs_Å": {"Fe–Au": 3.04, "Fe–Fe": 3.58, "Au–Au": 3.58}, "lowest_mixture_of_other_formulas": [{"formula": "FeAu3O6", "space_group": "C2/m", "share_of_atoms": 0.556, "formation_energy_eV_per_atom": -0.613, "structure_is_by_analogy": true}, {"formula": "Fe2O3", "space_group": "R-3c", "share_of_atoms": 0.278, "formation_energy_eV_per_atom": -1.703, "structure_is_from": "the Materials Project"}, {"formula": "O2", "share_of_atoms": 0.167}], "energy_above_that_mixture_meV_per_atom": 135}, "notes_on_the_results": {"notes": ["DFT reaches this structure both by itself and after a learned potential has taken the relaxation's first steps. No distortion of lower symmetry was looked for, except any that an order of spins or orbitals brings, so the crystal may be unstable against one.", "The crystal's relaxation began in space group Fdd2 with 12 atoms in the primitive cell, and ended within 0.03 Å of the higher symmetry of space group I4_1md.", "Through its 6 O, Fe shares edges with 2 Au, and corners with 4 Fe (Fe–O–Fe 132°) and 4 Au. Through its 6 O, Au shares edges with 2 Fe, and corners with 4 Fe and 4 Au (Au–O–Au 125°).", "No other structure of this formula was found to lie lower.", "Occupations of the d shells' natural orbitals, out of 1 for each spin, with U = 2.5 eV on Fe: Fe, majority 0.99 × 3, 0.97, 0.96 and minority 0.28, 0.26, 0.12, 0.11, 0.05.", "The band gap is indirect, from the zone-boundary point k = (0.5, 0, 0.5) to a point near k = (0.61, 0, 0). The least direct gap lies at a point near k = (0, 0, 0.93). Here k is in the reciprocal axes of the conventional cell."]}, "run_times": {"relaxation_and_ground_state": ["The learned potential PET-OMat, first guess at the structure, which DFT may not use (12 atoms): 7 s on 4 vCPUs (Intel Xeon).", "Our DFT code, r²SCAN+U single point, 9 runs (12 atoms, spin-polarised): from 16 s (4×4×4 k-mesh) to 28 s (72 k-points) on 4 vCPUs (AMD EPYC), summing to 3.1 min.", "Our DFT code, r²SCAN+U search for the lowest filling of the orbitals, 3 runs (12 atoms, 3×3×3 k-mesh, spin-polarised, light settings): 26 to 33 s each on 4 vCPUs (AMD EPYC), summing to 87 s.", "Our DFT code, r²SCAN+U relaxation, 2 runs (12 atoms, spin-polarised): 15 s (105 k-points, 6 steps) and 52 s (256 k-points, 12 steps) on 16 vCPUs (AMD EPYC).", "Our DFT code, r²SCAN+U relaxation, 4 runs (12 atoms, spin-polarised): from 17 s (256 k-points, 2 steps) to 34 s (288 k-points, 8 steps) on 16 vCPUs (AMD EPYC), summing to 1.8 min.", "Our DFT code, r²SCAN+U single point, 4 runs (12 atoms, light settings): from 12 s (6×6×6 k-mesh) to 21 s (6×6×6 k-mesh, spin-polarised) on 4 vCPUs (AMD EPYC), summing to 74 s.", "Our DFT code, r²SCAN+U single point, 8 runs (spin-polarised, light settings): from 12 s (12 atoms, 6×6×6 k-mesh) to 29 s (24 atoms, 108 k-points) on 16 vCPUs (AMD EPYC), summing to 2.7 min.", "Our DFT code, r²SCAN+U single point with band energies, 3 runs (12 atoms, 256 k-points, spin-polarised): from 17 s (bands at 48 k-points) to 35 s (bands at 242 k-points) on 16 vCPUs, summing to 76 s.", "Our DFT code, r²SCAN+U single point with band energies (12 atoms, 105 k-points, bands at 20 k-points, spin-polarised): 26 s on 4 vCPUs (AMD EPYC).", "Our DFT code, r²SCAN+U+SOC single point with band energies (12 atoms, 105 k-points, bands at 20 k-points): 18 s on 16 vCPUs (AMD EPYC).", "Together these used 2.3 vCPU-hours."]}}